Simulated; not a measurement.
{"material": "amorphous SiO₂/largely crystalline HfO₂ with an oxide layer of V, at 10.9×10¹⁴ cations/cm²", "family": "thinner and thicker dipole layers between amorphous silica and largely crystalline hafnia", "design": {"dopant": "V", "codopant": null, "share": 50, "cations": 12}, "added_cations_1e14_per_cm2": {"V": 10.88}, "method": "Learned potentials made this structure. NEP89 quenched the two films, and PET-MAD relaxed them, and then, with every mass set to 25 u, melted the middle of the stack at 5000 K, held it at 3200 K for 4.5 ps, cooled it to 1400 K in 9 ps and then to 100 K, and relaxed it. r²SCAN at 500 eV (PAW, Γ point, dipole correction) then relaxed it for up to 12 steps, towards 0.12 eV/Å. Atoms tagged 0 stayed where the potentials put them, and those tagged 2 moved as one body. The undoped stacks' and crystalline oxides' values were calculated beforehand in the DFT code, with the same PAW files. A threshold shift is the vacuum step of a blank, which is the same stack with a layer of HfO₂, less this stack's. Each film's order is measured by the strongest Bragg peak of its outermost 12 cations, which is 1 in a perfect crystal. With only that many atoms, even a glass has a sizeable peak by chance. They are mostly atoms that are held during the melt, so either film can be less ordered nearer the layer. A cell counts only if a chain of bonds to oxygen joins the silica to the hafnia. By our own rule, a bond is within 1.25 times the sum of two covalent radii, or 3.1 Å for Ag, Cd, Hg, Tl, Pb, Bi and Po. This test wasn't applied to the blank's cells, or to those of the check against measurements. The blank's layer has as many cations as this one. What HSE06 adds to the blank is taken from a blank with eight.", "check_against_measurements": "At this dose the method failed its check. With La, Al and Y, mean shifts from the blank were 0.37 V off, where predicting no shift gives 0.29, though the three came out in the measured order. From the stack with no layer, which wasn't the check's zero, they were 0.20 V off. The measured values were interpolated or scaled from other doses, and the other elements and quantities are unchecked at this one. No measured shift was compared for V.", "limits": "There is no silicon channel, gate metal or fixed charge, and the layer was put at the interface by hand. The potentials have no explicit long-range electrostatics. PET-MAD's energies favour large dipoles more than r²SCAN's do, so it probably exaggerates differences between layers. The slab's free faces can set its gap. The melt's height is fixed by an assumed volume for each oxide, which the added thickness mostly repeats.", "zero_of_the_shifts": "The blank only adds HfO₂ to HfO₂, which should shift nothing, yet its vacuum step lies 0.41 ± 0.05 V from that of the stack with no layer, for an unknown cause. So the zero of these shifts is unsure by about that much, and those from the blank were mostly more negative than the measured ones.", "threshold_shift_of_all_cells_V": {"mean": -0.652, "standard_error": 0.079, "cells": 111, "mean_from_the_stack_with_no_layer": -0.259}, "r2SCAN": {"vacuum_step_hafnia_less_silica_eV": -1.314, "slab_gap_eV": 1.52, "highest_filled_state_shares": {"O": 0.92, "Si": 0.0, "Hf": 0.06, "V": 0.02}, "lowest_empty_state_shares": {"O": 0.24, "Si": 0.0, "Hf": 0.01, "V": 0.75}, "threshold_shift_V": -0.517, "largest_force_left_eV_per_angstrom": 0.102, "dopants": {"V": {"effective_coordination_number": 3.68, "oxygen_bond_angstrom": 1.707, "share_of_its_oxygens_on_Si": 0.38, "share_of_its_oxygens_on_Hf": 0.31}}, "strongest_Bragg_peak_of_the_outermost": {"Hf": 1.0, "Si": 0.69}, "fewest_bonds_to_cut_to_part_the_films": 5, "Si_O_Si_bridges": 40, "oxygens_on_one_Si": 16, "O_O_bonds": 0}, "structure_from_the_learned_potentials": {"cell_angstrom": [10.5, 10.5, 32.0], "elements": "O Si O Si O O O Si Si Si Si O O O O O O O Si O O O O O O O O Si Si O O O Si Si Si Si O O O O O Si O Si Si O O Si O O O Si Si Si O O Si O O O O O O O O O O Si Si O O Si O O O Hf Hf O O O O Hf Hf O O Hf O O O Hf Hf O Hf O O O O O O Hf Hf Hf O Hf Hf O O O O O O O O O Hf Hf Hf O O O O Hf Hf O O O Hf O O Hf O Hf Hf O Hf O O O O Hf O O O O O V O O O O O V O O O O V V O V O O V O O V V O O O V O O O O O O O V V O O O V O O", "tags": "000111001000100001110011001000101100001100001110000111111100111110111110122111221122221221111121112222111211111111122221222222111121212122122222111111111111111111111111111111111111111111", "positions_angstrom": [[5.39, 8.342, 5.951], [2.246, 3.444, 6.035], [2.34, 6.485, 8.019], [3.729, 8.19, 11.24], [8.596, 3.045, 10.989], [5.887, 9.653, 13.676], [1.194, 2.421, 5.317], [0.856, 8.887, 6.534], [7.473, 3.794, 10.048], [4.861, 2.137, 6.65], [2.404, 6.354, 6.39], [0.125, 1.775, 7.642], [10.099, 8.992, 10.056], [1.341, 10.381, 6.096], [5.27, 7.155, 8.267], [6.27, 3.005, 6.662], [5.158, 4.375, 8.51], [1.887, 4.407, 10.983], [0.846, 1.522, 12.982], [4.065, 0.653, 17.497], [3.773, 2.955, 5.742], [7.704, 4.504, 8.545], [8.65, 2.96, 16.359], [4.849, 2.911, 16.766], [3.962, 6.274, 6.021], [1.108, 8.76, 8.131], [2.533, 8.157, 10.157], [6.443, 4.4, 7.514], [5.823, 9.786, 6.565], [7.312, 9.922, 5.976], [8.344, 10.19, 10.995], [1.628, 7.661, 5.795], [7.061, 5.458, 12.504], [4.903, 1.356, 16.239], [0.986, 2.712, 8.623], [5.941, 8.342, 9.122], [6.418, 5.698, 6.522], [5.719, 9.681, 8.194], [0.224, 0.39, 12.015], [10.064, 8.466, 12.62], [4.353, 1.982, 8.201], [0.433, 1.247, 6.139], [5.031, 0.62, 6.091], [8.786, 10.09, 6.529], [9.832, 9.655, 11.545], [5.158, 8.483, 10.521], [3.743, 6.73, 11.93], [1.553, 7.498, 9.033], [9.752, 8.802, 6.266], [9.444, 0.815, 5.677], [1.853, 4.984, 5.7], [2.477, 2.89, 11.027], [0.516, 5.034, 10.392], [2.526, 7.773, 15.408], [1.114, 0.883, 14.452], [2.249, 2.042, 12.384], [8.778, 3.022, 12.615], [4.035, 3.001, 10.653], [0.121, 3.906, 9.27], [8.699, 10.322, 8.144], [7.548, 8.24, 9.329], [6.847, 4.99, 10.962], [6.498, 0.985, 16.089], [0.508, 6.484, 9.689], [1.728, 2.002, 9.865], [2.088, 3.343, 7.634], [10.097, 5.403, 11.686], [8.61, 9.461, 9.517], [4.923, 2.976, 9.33], [6.422, 2.576, 9.807], [8.078, 1.836, 13.569], [5.295, 6.881, 6.665], [3.648, 7.279, 22.216], [7.741, 0.554, 26.678], [7.413, 9.304, 24.865], [1.887, 3.768, 21.285], [4.602, 10.011, 19.344], [6.113, 7.667, 22.973], [10.182, 0.558, 26.628], [4.884, 9.31, 24.669], [6.414, 5.84, 21.014], [2.008, 0.557, 21.221], [1.05, 4.053, 25.154], [2.49, 4.052, 26.68], [4.931, 7.558, 26.627], [8.887, 5.804, 26.254], [8.749, 4.073, 22.59], [7.741, 4.053, 26.683], [2.164, 2.304, 24.866], [9.757, 2.214, 22.624], [4.936, 5.803, 22.532], [9.24, 5.399, 20.521], [7.333, 3.964, 21.074], [5.765, 0.537, 23.068], [2.491, 0.553, 26.68], [3.162, 6.797, 19.635], [2.704, 9.479, 19.769], [1.076, 0.543, 17.23], [7.413, 2.305, 24.867], [3.635, 5.803, 26.255], [3.636, 9.302, 26.254], [6.3, 4.055, 25.155], [0.797, 4.034, 23.01], [10.056, 5.817, 22.564], [9.742, 9.464, 22.652], [2.163, 9.304, 24.866], [0.544, 2.177, 21.085], [1.145, 5.824, 21.272], [8.411, 7.935, 19.351], [8.318, 2.052, 20.925], [0.349, 9.43, 20.879], [6.074, 4.009, 23.003], [6.528, 0.456, 19.221], [5.792, 2.832, 20.762], [4.854, 2.253, 22.376], [1.05, 0.554, 25.155], [8.887, 2.304, 26.256], [10.182, 4.059, 26.624], [10.136, 2.311, 24.67], [3.692, 4.474, 21.81], [7.742, 7.554, 26.679], [1.051, 7.554, 25.152], [8.886, 9.304, 26.254], [2.491, 7.552, 26.678], [10.135, 9.313, 24.668], [10.134, 5.812, 24.669], [4.707, 9.324, 22.517], [8.802, 7.491, 22.359], [0.756, 0.501, 22.999], [7.249, 7.701, 21.087], [2.163, 5.802, 24.865], [1.988, 7.873, 21.183], [6.3, 7.554, 25.154], [2.852, 2.157, 22.215], [6.3, 0.553, 25.153], [7.99, 9.723, 21.248], [7.413, 5.803, 24.868], [10.182, 7.559, 26.625], [0.759, 7.621, 22.984], [3.636, 2.303, 26.256], [4.886, 2.309, 24.671], [4.931, 4.058, 26.627], [4.932, 0.555, 26.626], [4.884, 5.812, 24.67], [7.702, 3.875, 18.876], [7.941, 0.539, 20.118], [2.643, 7.133, 16.918], [1.16, 4.387, 19.329], [4.84, 8.277, 18.137], [9.67, 5.398, 17.854], [0.58, 7.354, 19.441], [4.356, 9.852, 13.923], [2.724, 9.499, 22.332], [4.289, 0.513, 21.069], [10.341, 2.802, 12.969], [8.759, 0.601, 23.125], [2.377, 1.561, 17.825], [3.862, 6.918, 18.165], [4.798, 5.399, 17.969], [0.079, 5.653, 19.449], [6.466, 3.336, 14.996], [2.544, 6.603, 14.316], [5.356, 4.572, 16.531], [2.446, 1.855, 19.498], [3.521, 9.355, 12.406], [9.62, 6.746, 12.8], [3.911, 5.772, 13.419], [9.954, 6.326, 14.277], [8.07, 4.361, 13.183], [7.885, 6.862, 12.56], [9.855, 8.829, 19.1], [3.406, 4.324, 13.122], [7.092, 5.202, 16.633], [1.23, 8.738, 15.319], [4.178, 0.927, 14.853], [9.256, 0.128, 19.124], [5.541, 8.757, 20.685], [4.504, 5.306, 15.396], [8.352, 4.366, 17.448], [0.477, 10.309, 15.711], [3.885, 8.669, 15.143], [10.188, 8.825, 17.549], [5.714, 5.692, 13.304], [7.529, 2.158, 15.22], [9.405, 10.441, 15.535], [2.251, 2.926, 17.051]]}, "structure_after_r2SCAN": {"cell_angstrom": [10.5, 10.5, 32.0], "elements": "O Si O Si O O O Si Si Si Si O O O O O O O Si O O O O O O O O Si Si O O O Si Si Si Si O O O O O Si O Si Si O O Si O O O Si Si Si O O Si O O O O O O O O O O Si Si O O Si O O O Hf Hf O O O O Hf Hf O O Hf O O O Hf Hf O Hf O O O O O O Hf Hf Hf O Hf Hf O O O O O O O O O Hf Hf Hf O O O O Hf Hf O O O Hf O O Hf O Hf Hf O Hf O O O O Hf O O O O O V O O O O O V O O O O V V O V O O V O O V V O O O V O O O O O O O V V O O O V O O", "tags": "000111001000100001110011001000101100001100001110000111111100111110111110122111221122221221111121112222111211111111122221222222111121212122122222111111111111111111111111111111111111111111", "positions_angstrom": [[5.39, 8.342, 5.951], [2.246, 3.444, 6.035], [2.34, 6.485, 8.019], [3.732, 8.134, 11.21], [8.586, 3.033, 10.97], [5.785, 9.413, 13.766], [1.194, 2.421, 5.317], [0.856, 8.887, 6.534], [7.459, 3.776, 10.037], [4.861, 2.137, 6.65], [2.404, 6.354, 6.39], [0.125, 1.775, 7.642], [10.077, 8.958, 10.058], [1.341, 10.381, 6.096], [5.27, 7.155, 8.267], [6.27, 3.005, 6.662], [5.158, 4.375, 8.51], [1.876, 4.392, 10.995], [0.804, 1.5, 12.95], [3.881, 0.463, 17.416], [3.773, 2.955, 5.742], [7.704, 4.504, 8.545], [8.443, 2.744, 16.288], [4.694, 2.735, 16.669], [3.962, 6.274, 6.021], [1.108, 8.76, 8.131], [2.535, 8.155, 10.142], [6.443, 4.4, 7.514], [5.823, 9.786, 6.565], [7.312, 9.922, 5.976], [8.325, 10.2, 10.968], [1.628, 7.661, 5.795], [7.028, 5.405, 12.504], [4.759, 1.173, 16.188], [0.986, 2.712, 8.623], [5.941, 8.342, 9.122], [6.418, 5.698, 6.522], [5.719, 9.681, 8.194], [0.214, 0.38, 11.952], [9.994, 8.484, 12.636], [4.353, 1.982, 8.201], [0.433, 1.247, 6.139], [5.031, 0.62, 6.091], [8.786, 10.09, 6.529], [9.796, 9.649, 11.527], [5.162, 8.473, 10.523], [3.758, 6.657, 11.861], [1.553, 7.498, 9.033], [9.752, 8.802, 6.266], [9.444, 0.815, 5.677], [1.853, 4.984, 5.7], [2.469, 2.878, 11.033], [0.512, 5.023, 10.397], [2.31, 7.599, 15.292], [1.022, 0.801, 14.407], [2.217, 2.029, 12.388], [8.728, 2.958, 12.598], [4.024, 2.982, 10.644], [0.121, 3.906, 9.27], [8.699, 10.322, 8.144], [7.545, 8.23, 9.321], [6.787, 4.933, 10.97], [6.343, 0.783, 16.034], [0.522, 6.483, 9.714], [1.719, 1.998, 9.867], [2.088, 3.343, 7.634], [10.074, 5.373, 11.681], [8.602, 9.453, 9.506], [4.918, 2.972, 9.326], [6.414, 2.557, 9.792], [8.047, 1.709, 13.471], [5.295, 6.881, 6.665], [3.346, 7.002, 22.096], [7.413, 0.275, 26.563], [7.085, 9.025, 24.75], [1.606, 3.483, 21.172], [4.327, 9.764, 19.263], [5.806, 7.393, 22.85], [9.854, 0.28, 26.512], [4.557, 9.031, 24.554], [6.118, 5.558, 20.901], [1.698, 0.28, 21.097], [0.723, 3.774, 25.039], [2.162, 3.773, 26.565], [4.604, 7.279, 26.512], [8.559, 5.525, 26.139], [8.447, 3.782, 22.493], [7.413, 3.774, 26.568], [1.836, 2.025, 24.751], [9.468, 1.924, 22.504], [4.63, 5.528, 22.416], [8.99, 5.084, 20.414], [7.023, 3.676, 20.992], [5.466, 0.254, 22.957], [2.163, 0.274, 26.565], [2.842, 6.567, 19.52], [2.402, 9.253, 19.635], [0.877, 0.258, 17.136], [7.085, 2.026, 24.752], [3.308, 5.524, 26.14], [3.309, 9.023, 26.139], [5.973, 3.776, 25.04], [0.498, 3.75, 22.886], [9.746, 5.524, 22.45], [9.432, 9.176, 22.533], [1.835, 9.025, 24.75], [0.257, 1.899, 20.946], [0.853, 5.554, 21.166], [8.107, 7.62, 19.245], [8.056, 1.779, 20.769], [0.035, 9.144, 20.749], [5.773, 3.738, 22.883], [6.233, 0.188, 19.1], [5.522, 2.508, 20.663], [4.545, 1.971, 22.274], [0.722, 0.275, 25.04], [8.559, 2.025, 26.14], [9.854, 3.78, 26.509], [9.808, 2.032, 24.555], [3.414, 4.179, 21.684], [7.414, 7.274, 26.564], [0.723, 7.275, 25.037], [8.558, 9.024, 26.139], [2.163, 7.273, 26.563], [9.807, 9.034, 24.553], [9.807, 5.534, 24.554], [4.393, 9.048, 22.415], [8.488, 7.196, 22.241], [0.442, 0.226, 22.87], [6.935, 7.418, 20.977], [1.835, 5.523, 24.75], [1.682, 7.606, 21.08], [5.973, 7.275, 25.039], [2.548, 1.871, 22.103], [5.972, 0.274, 25.038], [7.691, 9.451, 21.102], [7.086, 5.524, 24.753], [9.854, 7.28, 26.51], [0.444, 7.351, 22.863], [3.308, 2.024, 26.141], [4.558, 2.03, 24.556], [4.603, 3.779, 26.512], [4.604, 0.276, 26.511], [4.557, 5.533, 24.555], [7.409, 3.62, 18.783], [7.664, 0.269, 19.978], [2.346, 6.905, 16.779], [0.946, 4.132, 19.222], [4.534, 8.034, 18.019], [9.419, 5.11, 17.776], [0.29, 7.077, 19.325], [4.25, 9.67, 13.932], [2.41, 9.223, 22.216], [3.988, 0.229, 20.981], [10.292, 2.769, 12.97], [8.457, 0.318, 22.981], [2.172, 1.313, 17.728], [3.545, 6.694, 18.051], [4.531, 5.188, 17.916], [-0.159, 5.38, 19.368], [6.314, 3.081, 14.845], [2.412, 6.467, 14.157], [5.137, 4.417, 16.489], [2.207, 1.631, 19.391], [3.464, 9.261, 12.388], [9.599, 6.742, 12.763], [3.892, 5.699, 13.357], [9.866, 6.293, 14.244], [7.995, 4.277, 13.19], [7.878, 6.795, 12.484], [9.533, 8.537, 18.965], [3.486, 4.234, 12.995], [6.85, 4.981, 16.53], [1.024, 8.581, 15.173], [4.045, 0.754, 14.792], [8.958, -0.168, 18.961], [5.238, 8.484, 20.571], [4.35, 5.173, 15.312], [8.097, 4.114, 17.377], [0.316, 10.168, 15.564], [3.682, 8.5, 15.121], [9.846, 8.479, 17.415], [5.704, 5.716, 13.33], [7.379, 1.927, 15.109], [9.242, 10.312, 15.4], [2.064, 2.662, 16.93]]}, "notes_on_the_results": {"note": "This is one small cell. Its step scatters from cell to cell by 0.6 to 1.2 V, depending on the layer, so only the mean of many is a prediction. A state's shares are as the DFT code divides it among the atoms, and another division would give other shares. In 27 of the 111 cells in the mean, cutting 3 bonds or fewer would part the two films. The other 84 have a mean shift of −0.61 ± 0.08 V."}, "run_times": ["melt and quench of 2 cells with the learned potential PET-MAD, 64 runs (186 atoms): 2,496 to 8,073 s each on 4 vCPUs (AMD EPYC, Intel Xeon).", "r²SCAN relaxation, 127 runs (186 atoms): 136 to 1,476 s each on 16 vCPUs (AMD EPYC, Intel Xeon).", "HSE06 single point, 4 runs (186 atoms): 783 to 1,793 s each on 16 vCPUs (AMD EPYC, Intel Xeon)."]}